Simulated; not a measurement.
{"formula": "NiCo3O8", "space_group": "R-3m", "property": "a calculation that gave no result", "of": {"calculation": "magnetocrystalline anisotropy", "settings": {"functional": "r2SCAN", "self-consistent": false}}, "method": {"name": "magnetocrystalline anisotropy, for the crystal as relaxed in r²SCAN+U+rVV10 (U = 2.4 eV on Ni and 2.3 eV on Co)", "program": "dft"}, "notes": ["The remaining notes are on the crystal's structure and ground state.", "In our tests on oxides, the gap in r²SCAN with a U missed measured ones by 0.5 eV on average, and was about as often too wide as too narrow.", "r²SCAN+U+rVV10 can choose the wrong magnetic order, or give one to a crystal that really has none."], "caution": "The crystal's structure or ground state is in some doubt; see the notes after the results.", "structure": {"cell": {"a": 5.595, "c": 13.104}, "sites": [["Ni", "3a", 0, 0, 0], ["Co", "9e", 0.5, 0, 0], ["O", "6c", 0, 0, 0.2627], ["O", "18h", 0.1657, 0.8343, 0.0712]], "relaxed_in": "r²SCAN+U+rVV10 (U = 2.4 eV on Ni and 2.3 eV on Co)", "starting_structure": "a calculated one from the Materials Project"}, "ground_state": {"method": "r²SCAN+U+rVV10", "program": "dft", "energy_above_hull_meV_per_atom": 189, "magnetic_order": "antiferromagnetic"}, "notes_on_the_results": {"notes": ["The anisotropy is not settled, since the spins' response to spin–orbit coupling comes out unstable. An unstable response may be the method's fault, or the calculated collinear order may be no minimum.", "The remaining notes are on the crystal's structure and ground state.", "In its magnetic order, a distortion strains the crystal by up to 0.4%, which is averaged out in the structure that is given."]}, "run_times": {"this_calculation": ["r²SCAN single point with force-theorem magnetic anisotropy, stopped by an error, 3 runs (24 atoms, 48 k-points, spin-polarised): 2.0 to 3.1 min each on 16 vCPUs (AMD EPYC), summing to 7.6 min."]}}